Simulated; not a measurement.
{"formula": "Li3PO4", "space_group": "Pmn2_1", "property": "Bader charges", "method": {"name": "r²SCAN, with Bader's analysis of the density", "program": "our DFT code", "known_error": "In our tests on over 100 crystals, our DFT code's and VASP's mean charges of an element differed by 0.01 e in the median, and by about 0.3 e at most, in perchlorates, where our DFT code's match a calculation with all the electrons."}, "notes": ["A Bader charge is not an oxidation state: in a salt it's usually smaller, and in an alloy it also counts how the atoms share the space.", "Our own script averages the atoms' charges, and gives any maximum of the density on a bond between two like atoms of a non-metal or metalloid to those atoms.", "The remaining notes are on the crystal's structure and ground state.", "The gap in r²SCAN is typically 20 to 30% too narrow, by our tests."], "values": {"mean_charges_e": {"Li": 0.9, "P": 3.87, "O": -1.64}, "mean_basin_volumes_Å3": {"Li": 3.0, "P": 2.8, "O": 16.2}}, "structure": {"cell": {"a": 6.086, "b": 5.213, "c": 4.83}, "sites": [["Li", "2a", 0, 0.1581, 0], ["Li", "4b", 0.2473, 0.3272, 0.5009], ["P", "2a", 0, 0.8254, 0.509], ["O", "2a", 0, 0.1065, 0.4072], ["O", "2a", 0, 0.8198, 0.8285], ["O", "4b", 0.2082, 0.6865, 0.4026]], "relaxed_in": "r²SCAN", "starting_structure": "a measured one from the Crystallography Open Database"}, "ground_state": {"method": "r²SCAN", "program": "our DFT code", "energy_above_hull_meV_per_atom": 0, "magnetic_order": "none"}, "run_times": {"this_property": ["Our DFT code, r²SCAN single point with Bader charges (16 atoms, 240 k-points): 15 s on 4 vCPUs (AMD EPYC)."]}}